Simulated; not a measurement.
{"formula": "Sc6WO12", "space_group": "R-3", "property": "point defect", "of": {"defect": "C on O's site", "site": ["O", "18f", 0.0243, 0.1848, 0.8796]}, "method": {"name": "HSE06 supercell at one k-point, with the atoms held where r²SCAN left them after a search in PBEsol, and corrected for its size", "program": "VASP 6.6.1, with our DFT code for the band gap and the permittivities, and pydefect 0.10.1 for the correction", "known_error": "Only two deep acceptors' levels were checked, which were 0.06 and 0.13 eV deeper than measured."}, "notes": ["In such a compound of W, HSE06's gap may be too wide as well as too narrow, and the levels' depths err with it.", "The remaining notes are on the crystal's structure and ground state.", "In a wide-gap oxide of Ti, V, Nb, Ta, Mo or W, the gap in r²SCAN is typically 0 to 15% below the measured edge of absorption, by our tests."], "caution": "Some of these results are doubtful; see the notes after them.", "structure": {"cell": {"a": 9.242, "c": 8.728}, "sites": [["Sc", "18f", 0.0331, 0.2498, 0.639], ["W", "3a", 0, 0, 0], ["O", "18f", 0.0243, 0.1848, 0.8796], ["O", "18f", 0.0242, 0.2169, 0.3945]], "relaxed_in": "r²SCAN", "starting_structure": "a calculated one from the Materials Cloud three-dimensional crystals database, as copied in the data set Massive Atomic Diversity"}, "values": {"host_band_gap_eV": 4.66, "stable_charges": [4, 0, -2], "further_charges_may_be_stable": true, "transition_levels": [{"charges": "+4/0", "above_valence_band_eV": 2.87, "below_conduction_band_eV": 1.79}, {"charges": "0/-2", "above_valence_band_eV": 3.07, "below_conduction_band_eV": 1.59}]}, "ground_state": {"method": "r²SCAN", "program": "our DFT code", "energy_above_hull_meV_per_atom": 0, "magnetic_order": "none"}, "notes_on_the_results": {"notes": ["Charges from +4 to −2 were calculated, in a supercell of 114 atoms whose images lie 11.1 Å apart. There, at one mean-value k-point, away from Γ, VASP relaxed 21 defect structures with PBEsol, and then, with r²SCAN, the best at each charge that the defect held. A relaxation stops, often at its first step in the second functional, once it is predicted to gain under 4 meV more in the first or 8 meV in the second, and that gain is counted. One that runs out of steps may have up to 50 meV left. The size correction (after Kumagai and Oba) uses a static permittivity of 23 to 34 by axis. Of two sites it is on the one that is lowest at a charge of −2, by 2.58 eV in PBEsol. Its other charges were started only there, and on another site its levels may differ.", "VASP then ran HSE06 on seven of the defect's structures and on the perfect cell, with the atoms held. Those are the states that were stable in r²SCAN or might become so, and the hybrid hasn't tested any other charge. The valence-band top is the perfect cell's highest level, moved by r²SCAN's step from its k-point to the true top, and the gap of 4.7 eV is HSE06's by our DFT code. These values leave out spin–orbit coupling, which narrows the ground state's gap by 0.07 eV.", "As the Fermi level rises through the gap, the defect's charge goes from +4 to 0, then −2. (+4/0) lies 2.87 eV above the valence-band top and 1.79 eV below the conduction-band bottom. It takes more than one electron at once (negative U), and there the charge +3 lies 0.19 eV higher, +2 lies 0.45 eV higher and +1 lies 0.40 eV higher. (0/−2) lies 3.07 eV above the valence-band top and 1.59 eV below the conduction-band bottom. It takes more than one electron at once (negative U), and there the charge −1 lies 0.81 eV higher.", "Counting from the valence-band top, the study from r²SCAN's energies, in the same gap, has (+4/0) at 2.72 eV; (0/−2) at 2.89 eV.", "At a charge of −2, it has 1 W at 1.78 Å and 2 Sc at 2.20 to 2.27 Å, where O had 1 W at 1.92 Å and 2 Sc at 2.18 to 2.21 Å. At a charge of 0, it has 1 O at 1.35 Å, 1 W at 1.86 Å and 1 Sc at 2.33 Å, where O had 1 W at 1.92 Å and 2 Sc at 2.18 to 2.21 Å (of which 1 Sc is now 2.58 Å away), and lies 0.6 Å off the site, and one O atom has moved 1.0 Å towards the defect's site. At a charge of +4, it has 2 O at 1.30 Å, where O had 1 W at 1.92 Å and 2 Sc at 2.18 to 2.21 Å (of which 2 Sc are now 2.45 to 3.27 Å away and 1 W is now 2.20 Å away), and lies 1.0 Å off the site, and one O atom has moved 1.9 Å towards the defect's site.", "At a charge of +4, HSE06 leaves a force of 1.2 eV/Å, net of any in the perfect cell, on an atom, so that state might gain up to some tenths of an eV by relaxing.", "No charge more positive than +4 was calculated, though it may reach one, so a level may be missing. Only the nearest neighbours are listed, so longer bonds may be left out."]}, "run_times": {"this_property": ["Our DFT code, HSE06 single point with band energies (19 atoms, 3×3×3 k-mesh, bands at 6 k-points): 71 s on 16 vCPUs (AMD EPYC).", "Our DFT code, r²SCAN single point with band energies (19 atoms, 100 k-points, bands at 4 k-points): 12 s on 4 vCPUs (AMD EPYC).", "Our DFT code, r²SCAN DFPT Γ-point phonons, permittivity and Born charges with their ground state (19 atoms, 54 k-points, further k-points of its own for the field's response): 31 s on 16 vCPUs (AMD EPYC).", "pydefect, finite-size charge corrections, 30 runs: 2 to 3 s each on 4 vCPUs, summing to 69 s.", "Its runs, timed or not, include those on the perfect crystal, and the semilocal search for the defect's structures."]}}